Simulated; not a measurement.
{"formula": "Au2InAlTe4", "space_group": "I-4", "property": "refractive index and optical absorption", "method": {"name": "r²SCAN with spin–orbit coupling, by independent particles, with the shift that would give HSE06's gap without the coupling, and without excitons, local fields or phonons", "program": "dft"}, "notes": ["Optical spectrum by independent particles, in the DFT code with r²SCAN and spin–orbit coupling, on the structure that r²SCAN+rVV10 relaxed, without excitons, local fields or phonons. Each transition is smeared by 0.1 eV, which limits how well an onset is placed.", "The remaining notes are on the crystal's structure and ground state.", "The ground state's two gaps alone don't show whether spin–orbit coupling has inverted the bands.", "Without spin–orbit coupling, a narrow gap in r²SCAN+rVV10 of a compound of Sb, Te, Hg or Tl can be too wide as well as too narrow.", "With spin–orbit coupling a gap in r²SCAN+rVV10 is usually too narrow, unless the bands are inverted, so it needn't be nearer the real one than the gap without."], "caution": "Some of these results are doubtful; see the notes after them.", "values": {"refractive_index_at_589_nm": null, "onset_of_direct_absorption_at_1_per_μm_eV": null}, "structure": {"cell": {"a": 6.312, "c": 12.503}, "sites": [["Au", "2a", 0, 0, 0], ["Au", "2c", 0, 0.5, 0.25], ["In", "2b", 0, 0, 0.5], ["Al", "2d", 0, 0.5, 0.75], ["Te", "8g", 0.2375, 0.2502, 0.8694]], "relaxed_in": "r²SCAN+rVV10", "starting_structure": "a calculated one from the Open Quantum Materials Database"}, "ground_state": {"method": "r²SCAN+rVV10", "program": "dft", "energy_above_hull_meV_per_atom": 46, "magnetic_order": "none"}, "notes_on_the_results": {"notes": ["Since the unshifted direct gap with the coupling is so narrow, none of the figures in these notes is given as a value.", "Every transition is moved up by 0.40 eV, which without the coupling would make the least direct gap 0.63 eV, as in HSE06. The coupling narrows r²SCAN's least direct gap by 0.15 eV, to 0.07 eV, which the shift makes 0.47 eV. It narrows r²SCAN's band gap by 0.15 eV, and the same change turns the 0.63 eV in HSE06 into 0.47 eV.", "Averaged over polarisations, absorption reaches 1 per μm (10⁴ cm⁻¹) at 0.47 eV, which is at the band gap of 0.47 eV, and 10 per μm at 0.47 eV. At 589 nm (2.10 eV) it is 31 per μm.", "Up to 7 eV, the mean ε₂ has peaks of 12 at 2.2 eV and 12 at 4.4 eV.", "With the ions held, the mean permittivity is 17.06 in the static limit, for a long-wave index of 4.13 and a birefringence of 0.681. At 589 nm the mean refractive index is 3.94 (4.03 across c and 3.75 along c), with a birefringence of 0.286. That photon's energy lies above the direct gap, so the index there is the real part of a complex one, and can change fast with the wavelength. The mean index doesn't rise from 656 nm to 486, where it is 3.96 and 2.81, so it has no Abbe number.", "Sunlight (AM1.5G) offers 66.8 mA/cm² above the band gap of 0.47 eV, of which a film 500 nm thick on a mirror, with no reflection at its front, absorbs 63.0. With only the radiative loss of a perfect absorber with that gap, the film's efficiency would be 12.6%.", "Without the coupling, by the same functional and shift, absorption would reach 1 per μm at 0.63 eV, which is at its band gap of 0.63 eV; at 589 nm the absorption would be 29 per μm and the index 4.10; the film's efficiency would be 19.2%.", "The shift exceeds the unshifted direct gap with the coupling, so the strength of the absorption near the edge is uncertain. With the coupling the unshifted direct gap is under 0.15 eV. In this sum one k-point at so narrow a gap stands for its whole cell of the mesh, or is missed, so the absorption near the edge and the permittivity can be out several times over."], "on_the_method": {"known_error": "Our tests don't cover a spectrum that fails its checks."}}, "run_times": {"this_property": ["r²SCAN single point, 2 runs (8 atoms): 9 s (36 k-points) and 16 s (144 k-points) on 4 vCPUs (AMD EPYC).", "r²SCAN single point with band energies, 3 runs (8 atoms, 5×5×5 k-mesh): from 13 s (bands at 3 k-points) to 32 s (bands at 80 k-points) on 4 vCPUs (AMD EPYC), summing to 59 s.", "HSE06 single point with band energies, 2 runs (8 atoms, 75 k-points): 44 s (bands at 1 k-point) and 53 s (bands at 3 k-points) on 16 vCPUs (AMD EPYC).", "r²SCAN+SOC single point with band energies (8 atoms, 75 k-points, with a search for the band edges over many further k-points): 35 s on 16 vCPUs (AMD EPYC).", "r²SCAN+SOC ground state and band symmetries (8 atoms, 4×4×4 k-mesh): 38 s on 16 vCPUs (AMD EPYC).", "r²SCAN+SOC single point with independent-particle optics (8 atoms, 5×5×5 k-mesh, 15×15×15 k-mesh for the optics, 88 empty bands): 54 min on 16 vCPUs (AMD EPYC).", "r²SCAN single point with independent-particle optics (8 atoms, 5×5×5 k-mesh, 15×15×15 k-mesh for the optics, 44 empty bands): 3.5 min on 16 vCPUs (AMD EPYC).", "r²SCAN single point with independent-particle optics (8 atoms, 128 k-points, 44 empty bands): 8.4 min on 4 vCPUs (AMD EPYC).", "Together these used 17 vCPU-hours."]}}